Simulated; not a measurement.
{"material": "amorphous Al₇₀Mg₂₄Hf₆ oxide", "nominal_atomic_percent": {"Al": 29.05, "Hf": 2.49, "Mg": 9.96, "O": 58.51}, "how_its_cells_were_made": "The learned potential PET-MAD-S 1.6 cooled 6 melts of about 100 atoms (starting temperature 3100 to 3600 K) at 68 to 78 K/ps, with its pressure corrected to DFT's, to 45% of their starting temperature, and then to 300 K in a few ps. VASP, in r²SCAN+rVV10 without spin, then relaxed each glass's atoms and volume at 0 K. Springs kept the hot anions from pairing. So fast a quench leaves more disorder than a real glass has, and the composition may really crystallise or unmix.", "cell": "Number 3 of 6. One cell's values scatter about the glass's.", "atoms_in_the_cell": {"Al": 30, "Hf": 2, "Mg": 10, "O": 59}, "structure": {"method": "A learned potential's quench, last relaxed in r²SCAN+rVV10 by our DFT code.", "cubic_cell_side_angstrom": 10.363, "positions_angstrom": {"Al": [[3.1, 0.56, 4.96], [9.64, 1.27, 0.53], [9.67, 6.44, 9.81], [8.46, 1.65, 5.53], [10.13, 6.52, 4.94], [1.24, 4.62, 0.29], [0.95, 2.43, 6.16], [5.94, 6.97, 7.01], [0.19, 7.88, 2.15], [3.73, 4.69, 8.56], [2.85, 2.74, 3.55], [7.98, 4.39, 4.34], [9.93, 0.52, 8.13], [6.43, 4.56, 7.88], [2.08, 10.15, 1.87], [10.05, 9.07, 10.14], [8.07, 9.02, 5.66], [5.26, 5.97, 0.69], [7.26, 9.61, 8.72], [1.32, 5.46, 7.41], [1.61, 5.39, 2.98], [5.22, 4.31, 2.97], [7.47, 7.97, 0.89], [8.04, 2.13, 8.87], [4.88, 1.79, 8.59], [3.67, 5.28, 5.41], [6.41, 2.03, 1.19], [2.26, 9.82, 7.76], [10.1, 2.76, 3.24], [3.68, 3.07, 0.43]], "Hf": [[5.67, 7.19, 3.8], [4.47, 9.13, 9.64]], "Mg": [[4.96, 9.31, 5.98], [2.49, 7.99, 4.56], [9.01, 4.74, 7.24], [5.08, 9.79, 2.42], [8.08, 4.37, 1.13], [5.47, 2.54, 5.6], [8.15, 10.29, 2.8], [10.04, 7.96, 7.21], [2.47, 7.06, 10.22], [1.49, 2.51, 8.84]], "O": [[1.51, 8.77, 2.85], [4.78, 0.77, 5.34], [3.87, 3.21, 2.22], [9.64, 1.36, 2.3], [6.59, 0.96, 8.54], [6.56, 5.31, 3.99], [6.47, 9.14, 10.29], [7.84, 3.86, 8.61], [8.64, 7.84, 9.74], [6.38, 3.64, 1.86], [2.96, 4.89, 6.92], [6.59, 8.15, 5.48], [4.7, 6.66, 5.71], [4.78, 5.94, 2.41], [5.15, 5.76, 8.21], [5.03, 1.92, 0.06], [2.82, 8.38, 8.71], [10.05, 2.18, 4.94], [4.34, 3.85, 4.54], [9.42, 8.05, 5.26], [2.65, 0.9, 3.21], [3.8, 0.33, 8.32], [1.83, 3.01, 0.42], [0.17, 6.46, 3.21], [8.84, 10.35, 9.66], [5.47, 3.14, 7.46], [0.59, 3.79, 7.22], [1.08, 6.76, 6.14], [2.43, 2.2, 5.27], [0.55, 7.55, 0.36], [1.18, 1.08, 7.36], [8.44, 9.3, 7.36], [2.01, 5.36, 9.14], [4.4, 4.63, 10.3], [9.86, 4.95, 0.3], [7.28, 5.81, 6.97], [3.39, 2.91, 8.82], [8.11, 0.14, 4.76], [7.04, 6.2, 0.7], [2.64, 5.99, 4.2], [7.36, 2.94, 5.17], [8.8, 1.58, 7.24], [10.05, 2.0, 9.33], [6.46, 0.75, 2.32], [4.28, 8.71, 3.95], [5.75, 8.61, 7.85], [8.9, 3.96, 2.91], [4.37, 7.35, 0.14], [9.05, 8.73, 1.73], [0.5, 9.34, 8.4], [10.08, 6.18, 8.14], [9.27, 5.08, 5.32], [2.62, 9.53, 5.97], [6.6, 8.33, 2.48], [1.31, 3.65, 3.24], [0.73, 10.35, 0.64], [7.98, 2.22, 0.35], [2.04, 5.7, 1.37], [3.61, 9.85, 1.02]]}}, "density": {"method": "The volume that VASP's r²SCAN+rVV10 gave after the learned potential's quench.", "known_error": "It was 4% from the measured density (root mean square) in 45 oxide glasses and dense films.", "g_per_cm3": 3.51}, "thermal_conductivity": {"method": "Calculated by the harmonic theory of Allen and Feldman, in r²SCAN+rVV10 without spin, by our plane-wave PAW DFT code. That relaxed the cell's atoms again at its volume, to 0.003 eV/Å, and found its force constants by perturbation theory, at 500 eV and Γ. They were interpolated to 4×4×4 wavevectors, with the long-ranged forces of the Born charges. A mode's diffusivity sums its couplings to the others by the heat flux, and we gave that sum's delta function a Gaussian's standard deviation of 1.4 meV, which is four spacings of the lower half of the modes. The modes have Bose–Einstein statistics, and the structure is frozen at every temperature. Anharmonicity, the long free paths of sound waves, any electrons' heat and a film's interfaces are left out.", "known_error": "It usually reads low, and it failed its check on films. For about 55 bulk oxide glasses at room temperature, it gave a median 0.8 of the measured value, and 0.65 to 1.1 for eight in ten. About a quarter of those were measured as diffusivities, which we multiplied by our own heat capacities. For 19 oxide and nitride films the median was 0.8 too, but that range was 0.5 to 1.6, and it predicted the changes between one laboratory's films no better than assuming none. In–Zn and In–Ga–Zn oxides read 0.45 to 0.75, and no oxide of Hf or Zr could be checked. Other temperatures are nearly unchecked, and the cold values can be much lower still, as Si₃N₄'s was at 100 K.", "at_300_k_w_per_m_k": 1.38, "along_x_y_and_z_at_300_k_w_per_m_k": [1.4, 1.43, 1.32], "by_temperature_w_per_m_k": {"100 K": 0.532, "150 K": 0.846, "200 K": 1.08, "250 K": 1.26, "300 K": 1.38, "400 K": 1.54, "500 K": 1.64, "600 K": 1.69}}, "dielectric_response": {"method": "Perturbation theory in r²SCAN+rVV10 by our DFT code, on a shifted 2×2×2 mesh, with the ions' part from the harmonic modes at Γ. One soft mode can dominate that part in a cell.", "known_error": "These weren't themselves checked against measurements. In 356 oxide cells both constants were a median 2% above those of a method in VASP, whose static constant erred by about 25% against measured oxides. That one was 1.6 to 1.8 times too high for five of nine films with much La or Zr, and only 0.4 to 0.6 of the four highest measured constants, those of Nb₂O₅, SrTa₂O₆, LaLuO₃ and a bismuth borate.", "electronic_dielectric_constant": 2.89, "static_dielectric_constant": 9.17, "mean_born_charges_e": {"Al": 2.72, "Hf": 4.49, "Mg": 2.03, "O": -1.88}}, "run_times": ["r²SCAN+rVV10 relaxation, perturbation theory with a field and Allen–Feldman sums in our DFT code (101 atoms): 397 s on 16 vCPUs (AMD EPYC)."]}